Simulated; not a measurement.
{"formula": "CaAl2GeO6", "space_group": "C2/c", "property": "lattice thermal conductivity", "of": {"temperature_K": 300}, "method": {"name": "harmonic phonons by finite displacements in r²SCAN", "program": "Our DFT code for the forces and phonopy 4.13 for the interpolation, with our own scripts for the force constants and sums", "known_error": "In our tests of r²SCAN, 11 of 136 crystals with a measured structure had an imaginary mode, and in 7 crystals whose lowest mode was at 20i to 73i cm⁻¹, VASP's lay within 9 cm⁻¹ of it."}, "notes": ["The remaining notes are on the crystal's structure and ground state.", "The gap in r²SCAN is typically 20 to 30% too narrow, by our tests."], "structure": {"cell": {"a": 8.641, "b": 10.691, "c": 5.872, "beta": 115.61}, "sites": [["Ca", "4e", 0, 0.1047, 0.25], ["Al", "8f", 0.1291, 0.4246, 0.1658], ["Ge", "4e", 0, 0.8055, 0.25], ["O", "8f", 0.0959, 0.2655, 0.0454], ["O", "8f", 0.1204, 0.4479, 0.4639], ["O", "8f", 0.1333, 0.0856, 0.6925]], "relaxed_in": "r²SCAN", "starting_structure": "a calculated one from the Alexandria database"}, "values": {"conductivity_W_per_m_K": null}, "ground_state": {"method": "r²SCAN", "program": "our DFT code", "energy_above_hull_meV_per_atom": 84, "magnetic_order": "none"}, "notes_on_the_results": {"notes": ["No conductivity was calculated, since the Boltzmann equation needs every phonon to be real.", "There are imaginary modes at 1 of the 6 wavevectors that were calculated. The lowest calculated mode is 24i cm⁻¹ at Γ. It has 72% of its kinetic energy on Ca and 21% on O. Ca moves furthest. So the crystal would probably distort at 0 K, unless zero-point motion prevents it. Heat can make such a structure stable, which harmonic phonons can't show. The interpolation between the waves goes down to 40i cm⁻¹, which may be its own error."]}, "run_times": {"this_property": ["Our DFT code, r²SCAN single point (20 atoms, 4×4×4 k-mesh): 14 s on 4 vCPUs (AMD EPYC).", "Our DFT code, r²SCAN single point, 141 runs: from 8 s (20 atoms, 4×4×4 k-mesh) to 22 s (40 atoms, 32 k-points) on 16 vCPUs, summing to 35 min.", "Our DFT code, r²SCAN DFPT permittivity and Born charges with their ground state (20 atoms, 36 k-points, further k-points of its own for the field's response): 16 s on 16 vCPUs (AMD EPYC).", "phonopy, phonon spectrum and thermal properties from given force constants (20 atoms): 7 s on 4 vCPUs (AMD EPYC).", "phonopy, phonon density of states from given force constants (20 atoms): 3 s on 4 vCPUs (AMD EPYC).", "Together these used 9.4 vCPU-hours."]}}